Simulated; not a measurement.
{"formula": "Hg3GeO4", "space_group": "P1", "property": "effective masses", "method": {"name": "r²SCAN+rVV10 without spin–orbit coupling or phonons, as the bare bands' conductivity masses, averaged over each edge's carriers at 300 K", "program": "The DFT code and BoltzTraP2 26.3.1", "known_error": "In our tests against HSE06 with spin–orbit coupling, r²SCAN's mean masses were 8% off for the electrons of 12 semiconductors and 13% off for the holes of nine, which were mostly too light."}, "notes": ["A carrier's mass is the harmonic mean over directions.", "The distance to the next band is the least at one k-point, among the states within 0.1 eV of the edge.", "Coordinates of k are in the reciprocal axes of the conventional cell.", "The remaining notes are on the crystal's structure and ground state.", "The gap in r²SCAN+rVV10 is typically 20 to 30% too narrow, by our tests."], "caution": "The crystal's structure or ground state is in some doubt; see the notes after the results.", "structure": {"cell": {"a": 5.142, "b": 5.495, "c": 5.703, "alpha": 64.01, "beta": 94.89, "gamma": 74.75}, "sites": [["Hg", "1a", 0, 0, 0], ["Hg", "1a", 0.2012, 0.3683, 0.6852], ["Hg", "1a", 0.6118, 0.5048, 0.0826], ["Ge", "1a", 0.5721, 0.8802, 0.4692], ["O", "1a", 0.4316, 0.2568, 0.3432], ["O", "1a", 0.2929, 0.7569, 0.487], ["O", "1a", 0.7838, 0.7375, 0.7938], ["O", "1a", 0.7697, 0.7782, 0.2715]], "relaxed_in": "r²SCAN+rVV10", "starting_structure": "a calculated one from the Alexandria database"}, "values": {"electron_mass_mₑ": 0.62, "electron_masses_by_direction_mₑ": {"at 15° from [11−1]": 0.43, "at 9° from [1−11]": 0.72, "at 5° from [011]": 0.89}, "electron_density_of_states_mass_mₑ": 0.63, "effective_density_of_conduction_states_at_300_K_per_cm3": 1.3e+19, "conduction_bottom_at": "zone-boundary point k = (0.5, 0, 0)", "distance_to_the_next_conduction_band_eV": 1.94, "hole_mass_mₑ": 1.4, "hole_masses_by_direction_mₑ": {"at 8° from the normal to the ab plane": 0.99, "at 11° from [110]": 1.2, "at 12° from [1−10]": 4.3}, "hole_density_of_states_mass_mₑ": 2.8, "effective_density_of_valence_states_at_300_K_per_cm3": 1.2e+20, "valence_top_at": "near k = (0.08, −0.25, 0.33)", "distance_to_the_next_valence_band_eV": 0.43}, "ground_state": {"method": "r²SCAN+rVV10", "program": "dft", "energy_above_hull_meV_per_atom": 55, "magnetic_order": "none"}, "notes_on_the_results": {"notes": ["The remaining notes are on the crystal's structure and ground state.", "The crystal's relaxation moved far from the starting structure."]}, "run_times": {"this_property": ["r²SCAN+rVV10 single point with band energies, 5 runs (8 atoms, 72 k-points): from 5 s (bands at 266 k-points) to 20 s (bands at 197 k-points) on 16 vCPUs, summing to 65 s.", "r²SCAN+rVV10 single point with band energies (8 atoms, 72 k-points, bands at 1 k-point): 14 s on 4 vCPUs (Intel Xeon).", "BoltzTraP2, band interpolation and Boltzmann transport (8 atoms, 2 bands, 709 irreducible k-points): 12 s on 4 vCPUs (AMD EPYC).", "Together these used 19 vCPU-minutes."]}}